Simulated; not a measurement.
{"formula": "Cs2SnSbH", "space_group": "P2_1/m", "property": "refractive index and optical absorption", "method": {"name": "r²SCAN+rVV10 by independent particles, moved to HSE06's gap, without excitons, local fields, phonons or spin–orbit coupling", "program": "dft", "known_error": "In our tests on 54 crystals with direct gaps over 1.2 eV, it missed the refractive index measured below the gap by 3% on average, while Abbe numbers were about a quarter too high, and absorption near the edge was often only half the measured."}, "notes": ["If p, d or f levels of Sb form a band edge, spin–orbit coupling mixes them, which can brighten a weak or forbidden transition, though not one that parity forbids, and can shrink the spread between polarisations.", "The onsets share the error of HSE06's gap. In our tests on 150 semiconductors to which it gave 1 to 4 eV, HSE06 missed the measured gap by 0.3 eV on average, and was up to about 1 eV too narrow in ionic ones.", "Coordinates of k are in the reciprocal axes of the conventional cell.", "The remaining notes are on the crystal's structure and ground state.", "Without spin–orbit coupling, a narrow gap in r²SCAN+rVV10 of a compound of Sb, Te, Hg or Tl can be too wide as well as too narrow."], "caution": "Some of these results are doubtful; see the notes after them.", "values": {"refractive_index_at_long_wavelengths": 2.56, "electronic_permittivity": 6.57, "refractive_index_at_589_nm": 3.19, "refractive_index_at_589_nm_by_polarisation": {"at 50° from c": 2.6, "at 40° from a": 2.82, "along b": 3.98}, "birefringence_at_long_wavelengths": 0.569, "birefringence_at_589_nm": 1.38, "abbe_number": null, "onset_of_direct_absorption_at_1_per_μm_eV": 1.44, "onset_above_band_gap_eV": 0.43, "onset_of_direct_absorption_at_10_per_μm_eV": 2.27, "direct_absorption_at_589_nm_per_μm": 3.5, "efficiency_of_an_ideal_solar_cell_0.5_μm_thick_by_direct_absorption_percent": 23.4}, "structure": {"cell": {"a": 7.366, "b": 4.527, "c": 11.55, "beta": 100.12}, "sites": [["Cs", "2e", 0.2044, 0.25, 0.4134], ["Cs", "2e", 0.7078, 0.25, 0.9361], ["Sn", "2e", 0.6717, 0.25, 0.3087], ["Sb", "2e", 0.1599, 0.25, 0.7908], ["H", "2e", 0.4508, 0.25, 0.207]], "relaxed_in": "r²SCAN+rVV10", "starting_structure": "a calculated one from the Alexandria database"}, "ground_state": {"method": "r²SCAN+rVV10", "program": "dft", "energy_above_hull_meV_per_atom": 0, "magnetic_order": "none"}, "notes_on_the_results": {"notes": ["Every transition is moved up by 0.29 eV, which makes the least direct gap 1.01 eV, as in HSE06. That is also its band gap.", "The transition across r²SCAN+rVV10's least direct gap, at a point near k = (0.37, 0, −0.44), is weak: its Kane energy 2|p|²/m is 0.25 eV, as a mean over polarisations. The first transition at that point whose mean Kane energy is 1 eV or more lies 1.24 eV higher.", "Direct absorption that is under 1 per μm, but can still matter in a thick piece, begins at the least direct gap of 1.01 eV.", "Some polarisation reaches 1 per μm at 1.03 eV, and at 1.84 eV all of them do, a spread of 0.81 eV. The first polarisation lies at 17° from c and the last along b, 90° apart.", "Up to 8 eV, the mean ε₂, smoothed by 0.1 eV, has peaks of 7.6 at 3.0 eV and 8.3 at 3.9 eV.", "Light of 589 nm lies above the direct gap, so the index there is the real part of a complex one, which we haven't tested and which can change fast with the wavelength. The mean index rises by 0.2633 from 656 to 486 nm, for an Abbe number of 8.3, which doesn't count, since the crystal absorbs at or near those wavelengths.", "Sunlight (AM1.5G) offers 47.7 mA/cm² above the band gap of 1.01 eV, of which a film 500 nm thick on a mirror, with no reflection at its front, absorbs 35.7. With only the radiative loss of a perfect absorber with that gap, a film's efficiency would be 23.4%."]}, "run_times": {"this_property": ["HSE06 single point with band energies (10 atoms, 50 k-points, bands at 6 k-points): 19 s on 32 vCPUs (Intel Xeon).", "r²SCAN+rVV10 single point with independent-particle optics (10 atoms, 80 k-points, 112 bands, k·p interpolation between the k-points): 1.7 min on 4 vCPUs (Intel Xeon).", "r²SCAN+rVV10 single point with independent-particle optics (10 atoms, 80 k-points, 1 k-point for the optics, 18 empty bands): 52 s on 4 vCPUs (Intel Xeon).", "Together these used 20 vCPU-minutes."]}}